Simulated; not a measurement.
{"formula": "AuIrS2", "space_group": "C2/c", "property": "band gap", "method": {"name": "HSE06, without phonons or spin–orbit coupling, but for the values that name the coupling", "program": "dft", "known_error": "In our tests on nine compounds of Pd, Pt or Ir without moments, none an oxide, fluoride or chloride, HSE06 missed the measured gap by 0.3 eV on average, either way."}, "notes": ["In our tests on eight semiconductors of Ru or Ir, HSE06's gaps were 0.3 eV wider than measured on average, and r²SCAN's were the nearer in six.", "HSE06's band edges were sought on its k-mesh, at points where the ground state's bands lie at or near their edges, and where its own levels pointed to a narrower gap. So a place that symmetry doesn't fix is usually taken from those bands, and is only rough.", "The change that spin–orbit coupling makes to the gap is from HSE06 made self-consistent with it.", "Coordinates of k are in the reciprocal axes of the conventional cell."], "values": {"band_gap_eV": 1.43, "gap_type": "indirect", "valence_top_at": "near k = (0, 0.44, 0)", "conduction_bottom_at": "near k = (0.14, 0, −0.35)", "least_direct_gap_eV": 1.58, "least_direct_gap_at": "near k = (0, 0.46, 0)", "band_gap_with_spin_orbit_eV": 1.45, "least_direct_gap_with_spin_orbit_eV": 1.56}, "structure": {"cell": {"a": 14.02, "b": 3.579, "c": 6.227, "beta": 107.12}, "sites": [["Au", "4a", 0, 0, 0], ["Ir", "4c", 0.25, 0.25, 0], ["S", "8f", 0.1629, 0.2378, 0.611]], "relaxed_in": "r²SCAN", "starting_structure": "a calculated one from the Alexandria database"}, "ground_state": {"method": "r²SCAN", "program": "dft", "energy_above_hull_meV_per_atom": 80, "band_gap_eV": 0.76, "band_gap_with_spin_orbit_eV": 0.79, "magnetic_order": "none"}, "notes_on_the_results": {"notes": ["The remaining notes are on the crystal's structure and ground state.", "The crystal lies 80 meV per atom above another structure of this formula, one from OQMD in space group R-3m."]}, "run_times": {"this_property": ["HSE06 single point with band energies, 2 runs (8 atoms): 15 s (36 k-points, bands at 4 k-points) and 21 s (135 k-points, bands at 8 k-points) on 16 vCPUs (Intel Xeon).", "HSE06+SOC single point with band energies (8 atoms, 36 k-points, bands at 4 k-points): 1.9 min on 16 vCPUs (Intel Xeon).", "Together these used 40 vCPU-minutes."]}}